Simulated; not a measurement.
{"material": "amorphous Sc₀.₆Nb₀.₄O₁.₉ on GaN", "family": "amorphous insulators on GaN and silicon carbide", "design": {"channel": "GaN", "host": "Sc", "guest": "Nb", "share": 0.4, "nitrogen": 0}, "what": "band alignment of amorphous Sc₀.₆Nb₀.₄O₁.₉ on GaN(0001)", "method": "The line-up is the mean of 10 stacks in r²SCAN, and the insulator's edges are the median of 6 vibrating cells in dielectric-dependent PBE0. All were quenched with the learned potential PET-MAD. The channel's edges are HSE06's, with spin–orbit coupling. The code is our DFT code, but for the channel's lattice and spin–orbit shift and the permittivity, which are VASP's. The interfaces are abrupt, with no interlayer. A stack has a gap if r²SCAN gives it over 0.3 eV at its one k-point. The others are averaged in, and the barriers are unsound if they are the majority. The optical permittivity is from r²SCAN in VASP.", "check_against_measurements": {"summary": "Barriers for holes were compared with 18 photoemission values from three groups, mostly of simple oxides on GaN. A change of insulator within one group's values was 0.63 eV off, against 1.03 eV for predicting no change, but among the metal oxides alone it was hardly better than predicting no change. Barriers for electrons failed the same check (1.6 eV off, no better than no change), and oxynitrides, the interface's own dipole and the other properties are unchecked.", "properties": {"barrier for holes": {"bar": "missed, with an error in a change of 0.63 eV, where 0.5 was allowed and predicting no change gives 1.03", "least_change_taken_as_resolved": "0.65 eV"}}, "failed": {"barrier for electrons": "an error in a change of 1.63 eV, against a bar of 0.50 and 1.60 for predicting no change"}}, "caveats": ["The hybrid's gaps of these glasses can miss those of real films by about 2 eV either way. Silica's is 9.9 eV against a measured 8.9 (Afanas'ev and Stesmans, 2000), and MgO's barriers on GaN are 2.3 eV for holes and 0.1 for electrons, against a measured 1.2 and 2.8 (Supardan and colleagues, 2019)."], "caution": "Some of these results are doubtful; see the notes after them.", "percent_of_stacks_with_a_gap": 100.0, "channel_gap_ev": 3.154, "values": {"electron_barrier_ev": 1.275, "hole_barrier_ev": 1.259, "insulator_gap_ev": 5.689}, "standard_errors_of_sampling": {"electron_barrier_ev": 0.096, "hole_barrier_ev": 0.106, "insulator_gap_ev": 0.064}, "definitions": "The barrier for holes is the channel's valence edge less the insulator's, and that for electrons is the insulator's conduction edge less the channel's. By our own rule, the glass's valence edge passes over one filled level for every 20 anions, which in oxides usually puts it 0.2 to 0.7 eV under the highest, and with nitrogen can put it further. Its conduction edge passes over up to as many empty levels that are spread over fewer than ten atoms.", "notes_on_the_results": {"known_limit": "Against 12 measured cases on GaN and SiC, ten of this method's conduction edges were within about 0.8 eV, as often high as low. MgO's was about 3 eV too low, and that of an oxide of Al and Ti 1.5 eV too high. So a change in the barrier for electrons between insulators was no better than predicting none. "}, "run_times": ["r²SCAN and HSE06 on the channel's crystal in our DFT code (4 atoms): 11 s on 16 vCPUs (Intel Xeon).", "melt, quench and vibrations of the glass with PET-MAD, 6 runs (104 atoms): 2,080 to 2,595 s each on 4 vCPUs (AMD EPYC).", "r²SCAN relaxation of the glass in our DFT code, 6 runs (104 atoms): 195 to 730 s each on 16 vCPUs (AMD EPYC, Intel Xeon).", "levels of the glass in our DFT code, once with HSE06 and twice with dielectric-dependent PBE0, 6 runs (104 atoms): 246 to 1,120 s each on 16 vCPUs (AMD EPYC, Intel Xeon).", "melt and quench of the insulator on the channel with PET-MAD, 10 runs (287 atoms): 770 to 1,794 s each on 16 vCPUs (AMD EPYC, Intel Xeon).", "r²SCAN relaxation of the stack in our DFT code, 10 runs (377 atoms): 385 to 1,036 s each on 16 vCPUs (AMD EPYC, Intel Xeon)."]}